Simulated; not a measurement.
{"formula": "Mg2Ag5Au5", "space_group": "C2/m", "property": "plasma frequency and Fermi velocity", "method": {"name": "r²SCAN", "program": "The DFT code and BoltzTraP2 26.3.1", "known_error": "In our tests on 28 metals, its plasma frequencies missed the measured ones by 13% in the median and were mostly too high, most of all in the magnets Fe and FeSn, at 1.7 and 2.6 times the measured."}, "notes": ["BoltzTraP2 interpolated the bands from 15721 irreducible k-points. The sums over the Fermi surface are at 300 K, without spin–orbit coupling. The plasma frequency is Drude's, unscreened. All electrons are taken to have one mean free path λ, which isn't calculated. Correlations that make electrons heavier are left out."], "structure": {"cell": {"a": 12.353, "b": 4.137, "c": 9.188, "beta": 117.03}, "sites": [["Mg", "4i", 0.1565, 0, 0.4987], ["Ag", "2a", 0, 0, 0], ["Ag", "4i", 0.0849, 0, 0.7565], ["Ag", "4i", 0.2511, 0, 0.2468], ["Au", "2d", 0, 0.5, 0.5], ["Au", "4i", 0.3376, 0, -0.0001], ["Au", "4i", 0.404, 0, 0.7317]], "relaxed_in": "r²SCAN", "starting_structure": "a calculated one from the Alexandria database"}, "values": {"plasma_frequency_eV": 6.85, "rms_fermi_velocity_1e5_m_per_s": 11.1, "resistivity_times_mean_free_path_1e-16_ohm_m2": 12.1, "lowest_plasma_frequency_eV": 6.64, "highest_plasma_frequency_eV": 6.96, "resistivity_times_mean_free_path_along_best_axis_1e-16_ohm_m2": 11.8, "resistivity_times_mean_free_path_along_worst_axis_1e-16_ohm_m2": 12.9}, "ground_state": {"method": "r²SCAN", "program": "dft", "energy_above_hull_meV_per_atom": 46, "magnetic_order": "none"}, "notes_on_the_results": {"notes": ["The plasma frequency is 6.96 eV along b, 6.95 at 10° from c and 6.64 at 10° from the normal to the bc plane, with a root mean square of 6.85. On their own k-mesh, these sums have 0.26 states per eV and atom at the Fermi level.", "The resistivity times λ is 12.9 × 10⁻¹⁶ Ω m² at 19° from the normal to the bc plane and 11.8 across that direction, with a harmonic mean of 12.1."]}, "run_times": {"this_property": ["r²SCAN single point with band energies, 42 runs (12 atoms, 240 k-points): from 15 s (bands at 676 k-points) to 78 s (bands at 714 k-points) on 16 vCPUs, summing to 26 min.", "BoltzTraP2, band interpolation and Boltzmann transport, 4 runs (12 atoms, 6 bands): from 14 s (765 irreducible k-points) to 39 s (2,017 irreducible k-points) on 4 vCPUs (Intel Xeon), summing to 88 s.", "BoltzTraP2, band interpolation and Boltzmann transport, 2 runs (12 atoms, 6 bands): 69 s (5,408 irreducible k-points) and 13 min (15,721 irreducible k-points) on 32 vCPUs (Intel Xeon).", "Together these used 15 vCPU-hours."]}}